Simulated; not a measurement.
{"formula": "Nb2InC", "space_group": "P6_3/mmc", "property": "orbital make-up of the electronic states", "method": {"name": "r²SCAN, with Löwdin's projections of the states", "program": "our DFT code", "known_error": "In our tests on 61 crystals, our DFT code and VASP agreed within 0.05 eV on a centre and 1 point on a share nine times in ten, but another choice of orbitals often changes a share by 10 to 60% of itself, and typically moves a centre by 0.1 eV, or by 0.3 for an early metal's d and 0.7 for a metal's p."}, "notes": ["Our DFT code projects the states on free atoms' orbitals, made orthogonal by Löwdin's method, and our own script averages over energy, so counts and shares are approximate.", "A shell's centre is the mean energy of the middle 80% of its filled states, over all its element's atoms, and its marks are the means around their 10% and 90% points. Its count includes its share of the bonds, so a formally empty shell has one too.", "Energies are from the Fermi level, and states are counted down to −17 eV. A shell may have gaps between its marks, so its centre is a mean and needn't be a level. Weight in a distant band can pull a mark far out, and the centre too.", "Densities of states are of both spins, and are converged to about 5%, except beside narrow peaks and in dips. Those at the Fermi level are averaged over about 0.1 eV, so beside a steep edge they take in its tail.", "The rest of the states lies in shells that aren't named, such as most elements' outer s, or in no orbital, as between the atoms. Most metals' empty p shells aren't projected on, so their neighbours' counts and shares take in part of that weight.", "These states are calculated without spin–orbit coupling, which would split In 5p."], "values": {"filled_shells": {"Nb 4d": {"electrons_per_atom": 4.1, "centre_eV": -3.14, "lower_mark_eV": null, "upper_mark_eV": -0.6}, "In 5s": {"electrons_per_atom": 1.1, "centre_eV": -6.04, "lower_mark_eV": -8.8, "upper_mark_eV": -2.9}, "In 5p": {"electrons_per_atom": 2.1, "centre_eV": -3.31, "lower_mark_eV": -7.5, "upper_mark_eV": -1.4}, "C 2p": {"electrons_per_atom": 3.1, "centre_eV": -4.76, "lower_mark_eV": -6.0, "upper_mark_eV": -3.5}}, "states_at_the_fermi_level_per_eV_per_atom": 0.42, "mean_states_per_eV_per_atom_in_ranges_from_the_fermi_level": {"−1.5 to 0 eV": 0.37, "−0.3 to 0 eV": 0.48, "0 to 0.3 eV": 0.4, "0 to 1.5 eV": 0.58}, "shares_at_the_fermi_level_percent": {"Nb 4d": 85, "In 5p": 8, "C 2p": 4, "the rest": 3}, "states_at_the_fermi_level_per_eV_per_atom_of_its_element": {"Nb 4d": 0.72, "In 5s": 0.004, "In 5p": 0.14, "C 2p": 0.066}}, "structure": {"cell": {"a": 3.179, "c": 14.453}, "sites": [["Nb", "4f", "1/3", "2/3", 0.5826], ["In", "2c", "1/3", "2/3", 0.25], ["C", "2a", 0, 0, 0]], "relaxed_in": "r²SCAN", "starting_structure": "a calculated one from the Materials Project"}, "ground_state": {"method": "r²SCAN", "program": "our DFT code", "energy_above_hull_meV_per_atom": 0, "magnetic_order": "none"}, "notes_on_the_results": {"notes": ["Part of Nb 4d lies far down, among the s bands, which pull its lower mark down to −7.6 eV, so that isn't given as a value.", "Within 1.5 eV of the Fermi level the density of states, per eV and atom and averaged over about 0.1 eV, is highest (0.79) at +0.85 eV. Within 1.5 eV of the Fermi level it is lowest (0.24) at −0.55 eV."]}, "run_times": {"this_property": ["Our DFT code, r²SCAN single point with density of states (8 atoms, 507 k-points, 2,880-point k-mesh for the density of states): 20 s on 4 vCPUs (AMD EPYC)."]}}